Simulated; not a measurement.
{"formula": "Sc5Rh4Si10", "space_group": "P4/mbm", "property": "surface energy and work function", "of": {"face": "(1 0 0)", "terminations": ["Si, with Rh at 0.56 Å and ScSi2 at 0.81 Å beneath it as cut", "Sc, with Si at 0.49 Å beneath it as cut"]}, "method": {"name": "r²SCAN on a slab", "program": "dft", "known_error": "In our r²SCAN tests, work functions were 0.2 eV too low on average and up to 0.7 (37 faces of 16 crystals), and five elements' mean surface energies within 21% of measurement; compounds' are untested."}, "notes": ["The surface stress is rough: in our test on one face of a metal, it went from 0.8 to 1.9 N/m with the mesh and the thickness.", "The cut breaks 24.0 Sc–Si (2.77 to 3.22 Å), 10.0 Sc–Rh (2.94 to 3.14 Å), 6.0 Rh–Si (2.34 to 2.45 Å) and 4.0 Sc–Sc (3.63 Å) bonds per nm², for the two new faces together.", "The slab's two sides differ, so its energy and stress are their means, and any pair of numbers is in the order of the terminations.", "The slab is bare and stoichiometric. A learned potential (PET-OMat) chose its cut and starting positions, from which r²SCAN relaxed it, with its middle held. A reconstruction may have been missed, and no other thickness was tried."], "values": {"mean_surface_energy_J_per_m2": 1.7, "work_function_eV": [4.74, 3.73], "mean_tensile_surface_stress_averaged_over_directions_N_per_m": 1.3, "outer_atoms_move_out_from_slab_middle_A": [{"Si": -0.26}, {"Sc": -0.43}]}, "structure": {"cell": {"a": 12.341, "c": 4.044}, "sites": [["Sc", "2a", 0, 0, 0], ["Sc", "4h", 0.1137, 0.6137, 0.5], ["Sc", "4h", 0.3256, 0.8256, 0.5], ["Rh", "8i", 0.0205, 0.2458, 0], ["Si", "4g", 0.4341, 0.9341, 0], ["Si", "8i", 0.1637, 0.7992, 0], ["Si", "8j", 0.0039, 0.1537, 0.5]], "relaxed_in": "r²SCAN", "starting_structure": "a calculated one from the Materials Project", "slab": {"atoms": 38, "thickness_A": 12.3, "surface_cell": {"a": 4.04, "b": 12.34, "gamma": 90.0}}}, "ground_state": {"method": "r²SCAN", "program": "dft", "energy_above_hull_meV_per_atom": 32, "magnetic_order": "none"}, "notes_on_the_results": {"notes": ["Another cut of this face gives 1.68 J/m²."]}, "run_times": {"this_property": ["The learned potential PET-OMat, first guess at the structure, which DFT may not use (38 atoms): 12 s on 4 vCPUs (AMD EPYC).", "The learned potential PET-OMat, screening and relaxations of candidate slabs, 4 runs: from 77 s (at most 112 atoms, 1 face) to 3.5 min (at most 200 atoms, 5 faces) on 16 vCPUs, summing to 9.2 min.", "r²SCAN relaxation in a fixed cell, 6 runs (cell with vacuum): from 54 s (38 atoms, 27 k-points, 8 steps) to 9.1 min (152 atoms, 9 k-points, 7 steps) on 16 vCPUs, summing to 22 min.", "r²SCAN single point, 10 runs: from 45 s (38 atoms, 448 k-points) to 5.0 min (152 atoms, 16 k-points, cell with vacuum) on 16 vCPUs (AMD EPYC), summing to 18 min.", "Together these used 13 vCPU-hours.", "These runs were for 6 cuts of its faces together."]}}